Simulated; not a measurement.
{"formula": "Mg5CdS6", "space_group": "C2/m", "property": "point defect", "of": {"defect": "interstitial H"}, "method": {"name": "r²SCAN supercell at one k-point, searched from several starting structures in PBEsol, corrected for its size, and set against HSE06's band edges", "program": "VASP 6.6.1, with our DFT code for the band edges and the permittivity, and pydefect 0.10.1 for the correction", "known_error": "Hydrogen's levels were 0.07 eV from measured ones on average in eight semiconductors, though in wide gaps it came out deep where a shallow state is also seen; formation energies were 0.5 eV off for Schottky and Frenkel pairs, nearly all in halides, and a like calculation of neutral oxygen vacancies was 0.8 eV off."}, "notes": ["Charges from +1 to −1 were calculated, in a supercell of 48 atoms whose images lie 9.8 Å apart. There, at one mean-value k-point, away from Γ, VASP relaxed twelve defect structures with PBEsol, and then, with r²SCAN, the best at each charge that the defect held. A relaxation stops, often at its first step in the second functional, once it is predicted to gain under 4 meV more in the first or 8 meV in the second, and that gain is counted. One that runs out of steps may have up to 50 meV left. The size correction (after Kumagai and Oba) uses a static permittivity of 16.6 to 16.9 by axis.", "H₂ is taken as no richer than at 1000 K and 1 bar, and all else is at 0 K. Steam and hydrogen's other gaseous compounds are counted only as solids at 0 K, so in a crystal that hydrogen reduces easily the true formation energy is higher.", "Only its likeliest places were calculated, so a lower one may have been missed. Only the nearest neighbours are listed, so longer bonds may be left out. HSE06 often makes so wide a gap too narrow, by a few tenths of an eV or, in the widest, by over 2 eV, so levels may lie further from one edge or both than is given, and one just inside the true gap may be missed. The edges' error also passes into the formation energies of charged states, and of those with a shallow or localised carrier.", "The remaining notes are on the crystal's structure and ground state.", "The gap in r²SCAN is typically 20 to 30% too narrow, by our tests."], "caution": "Some of these results are doubtful; see the notes after them.", "structure": {"cell": {"a": 6.436, "b": 11.143, "c": 6.434, "beta": 109.52}, "sites": [["Mg", "2a", 0, 0, 0], ["Mg", "4g", 0, 0.3349, 0], ["Mg", "4h", 0, 0.1674, 0.5], ["Cd", "2d", 0, 0.5, 0.5], ["S", "4i", 0.244, 0, 0.7561], ["S", "8j", 0.2448, 0.1704, 0.2466]], "relaxed_in": "r²SCAN", "starting_structure": "a calculated one from the Alexandria database"}, "values": {"host_band_gap_eV": 3.06, "stable_charges": [1, -1], "further_charges_may_be_stable": true, "transition_levels": [{"charges": "+1/-1", "above_valence_band_eV": 2.58, "below_conduction_band_eV": 0.48}], "formation_energy_with_fermi_level_at_valence_band_top_eV": {"+1": 0.35, "-1": 5.52}, "formation_energy_with_fermi_level_in_mid_gap_eV": 1.89, "growth_for_these_energies": {"favours_the_defect": "most", "chemical_potentials_from_elements_at_0_K_eV": {"H": -0.71}, "in_equilibrium_with": ["H₂ gas at 1000 K and 1 bar"]}}, "ground_state": {"method": "r²SCAN", "program": "our DFT code", "energy_above_hull_meV_per_atom": 26, "magnetic_order": "none"}, "notes_on_the_results": {"notes": ["Aligned by the mean electrostatic potential, HSE06's valence-band top lies 0.42 eV below r²SCAN's, and its conduction-band bottom 0.03 eV above r²SCAN's, whose gap is 2.62 eV with the supercell's settings. Unless it is said below, a deep level stays put while those edges move, so its depth changes by that edge's shift.", "The level (+1/−1) takes more than one electron at once, but there the charge 0 lies 0.08 eV higher with its electron self-trapped (and its self-interaction taken out), so near that a negative U isn't shown.", "At a charge of +1, it has 1 S at 1.41 Å. At a charge of −1, it has 1 Cd at 1.69 Å.", "The following capture's numbers are only for information, and aren't settled, since one of its two states is never stable. At a charge of 0 the defect can capture a hole from the valence-band top, which frees 2.66 eV. The atoms then move, by 2.8 amu^½ Å in mass-weighted distance, and give 1.57 eV to phonons, so the emission peaks at 1.08 eV. Of that relaxation, 0.25 eV is the correction for the cell's size, mostly for the ions' polarisation beyond it. The motion and its forces are only those within the cell. By the forces that set off that motion, the phonons' mean energy is 129 meV, and so the Huang–Rhys factor is 12. That makes the band 1.06 eV wide at half its height in the cold, and 1.07 eV at 300 K. The two states' parabolas cross 0.19 eV up, which is the classical barrier to capture without light. Any error in HSE06's gap passes into these energies. This capture is at the level (+1/0), 2.66 eV above the valence-band top and 0.41 eV below the conduction-band bottom. That isn't among the levels above, since the state at a charge of 0 misses being stable by 0.08 eV where it comes nearest. In that state the electron traps itself. 31% of its orbital is on one S, with 24% on one H, 17% in all on two more S and 7% on one Mg nearby. The first S's bond to H, of 1.41 Å, lengthens by 0.29 Å, its 5 bonds to Mg, of 2.60 to 2.94 Å, change by between −0.24 and +0.32 Å, and its bond to Cd, of 2.81 Å, shortens by 0.09 Å. The S moves 0.32 Å relative to those neighbours.", "With the Fermi level at the valence-band top, the formation energy is 3.01 eV at a charge of 0. By these runs that charge is never stable."]}, "run_times": {"this_property": ["Our DFT code, r²SCAN single point (12 atoms, 36 k-points): 10 s on 4 vCPUs (AMD EPYC).", "Our DFT code, HSE06 single point with band energies (12 atoms, 36 k-points, bands at 3 k-points): 44 s on 16 vCPUs (AMD EPYC).", "Our DFT code, r²SCAN single point with band energies (12 atoms, 100 k-points, bands at 4 k-points): 17 s on 4 vCPUs (AMD EPYC).", "Our DFT code, r²SCAN DFPT Γ-point phonons, permittivity and Born charges with their ground state (12 atoms, 80 k-points, further k-points of its own for the field's response): 46 s on 16 vCPUs (AMD EPYC).", "pydefect, finite-size charge corrections, 15 runs: 2 to 3 s each on 4 vCPUs (AMD EPYC), summing to 38 s.", "Its runs, timed or not, include those on the perfect crystal, and any on an element, but not those behind its hull of competing phases."]}}